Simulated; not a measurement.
{"formula": "Y2CrO6", "space_group": "C2/c", "property": "effective masses", "method": {"name": "r²SCAN without spin–orbit coupling or phonons, as the bare bands' conductivity masses, averaged over each edge's carriers at 300 K", "program": "The DFT code and BoltzTraP2 26.3.1"}, "notes": ["A carrier's mass is the harmonic mean over directions.", "The distance to the next band is the least at one k-point, among the states within 0.1 eV of the edge.", "Coordinates of k are in the reciprocal axes of the conventional cell.", "The remaining notes are on the crystal's structure and ground state.", "The gap in r²SCAN is typically 20 to 30% too narrow, by our tests."], "caution": "Some of these results are doubtful; see the notes after them.", "values": {"electron_mass_mₑ": 6.4, "electron_masses_by_direction_mₑ": {"along b": 4.0, "at 13° from c": 5.3, "at 13° from the normal to the bc plane": 32}, "electron_density_of_states_mass_mₑ": 6.6, "effective_density_of_conduction_states_at_300_K_per_cm3": 4.2e+20, "conduction_bottom_at": "zone-boundary point k = (1, 0, 0)", "distance_to_the_next_conduction_band_eV": 0.03, "hole_mass_mₑ": 3.2, "hole_masses_by_direction_mₑ": {"along b": 1.9, "at 6° from c": 3.0, "at 6° from the normal to the bc plane": 13}, "hole_density_of_states_mass_mₑ": 9.2, "effective_density_of_valence_states_at_300_K_per_cm3": 7e+20, "valence_top_at": "zone-boundary point k = (1, 0, 0)", "distance_to_the_next_valence_band_eV": 0.0}, "structure": {"cell": {"a": 13.301, "b": 4.316, "c": 8.108, "beta": 108.49}, "sites": [["Y", "8f", 0.175, 0.0115, 0.0861], ["Cr", "4e", 0, 0.4571, 0.25], ["O", "8f", -0.0007, 0.2299, 0.4126], ["O", "8f", 0.1051, 0.3263, 0.8062], ["O", "8f", 0.2408, 0.4699, 0.6216]], "relaxed_in": "r²SCAN", "starting_structure": "a calculated one from the Open Quantum Materials Database"}, "ground_state": {"method": "r²SCAN", "program": "dft", "energy_above_hull_meV_per_atom": 0, "magnetic_order": "none"}, "notes_on_the_results": {"on_the_method": {"known_error": "We have no test on bands as narrow as its electrons' and holes', whose masses depend strongly on the functional, and whose real carriers often hop as small polarons."}}, "run_times": {"this_property": ["r²SCAN single point with band energies, 5 runs (18 atoms, 60 k-points): from 6 s (bands at 72 k-points) to 13 s (bands at 320 k-points) on 16 vCPUs (AMD EPYC), summing to 55 s.", "BoltzTraP2, band interpolation and Boltzmann transport (18 atoms, 8 bands, 600 irreducible k-points): 9 s on 4 vCPUs (AMD EPYC).", "Together these used 15 vCPU-minutes."]}}